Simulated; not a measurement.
{"title": "A matched pair for the selective deposition of Mo: MoOCl₄, with SiMe₂(NMe₂)₂ as the inhibitor, on Mo(110) and on SiO₂", "precursor": "MoOCl₄ [tetrachlorooxomolybdenum]", "inhibitor": "SiMe₂(NMe₂)₂ [bis(dimethylamino)dimethylsilane]", "co-reactant": "H₂ [hydrogen]", "series": ["Selective deposition: each precursor, after SiMe₂(NMe₂)₂ [bis(dimethylamino)dimethylsilane], on two surfaces. The first is bare Mo(110), and the second is amorphous SiO₂ with 4.1 OH per nm²", "Selective deposition: MoOCl₄ [tetrachlorooxomolybdenum], after each inhibitor, on two surfaces. The first is bare Mo(110), and the second is amorphous SiO₂ with 4.1 OH per nm²"], "method": "Plane-wave PAW DFT, on periodic slabs. Learned potentials quenched any glass and proposed the poses and paths, and r²SCAN+rVV10 refined the lowest, so it gives the structures, bond lengths and charges. The other functionals' energies are single points on those structures, with hybrids only where the slab has a gap. A lower pose or path may exist, and only a few sorts of first reaction were searched. On a layer those were up to three sorts at what is left of the surface, and one attack on the inhibitor.", "known_errors": "Such calculations failed our test of whether they predict a measured selectivity. A kinetic rule, which we fixed beforehand, turned their energies into a call of growth on one surface, on the other, or with no selectivity. It was right for 22 of 50 published cases (44%), where always saying “no selectivity” is right for 25. Of the 25 selective cases it got 6 and had 3 backwards, and it called 9 of the other 25 selective. Where all the functionals agreed it was right for 19 of 38. On 24 further cases it got 11, as does that same guess. This tests the slabs, the energies and that rule together, and says nothing of any one energy's accuracy. The simpler comparisons of rates that are given here weren't tested themselves, and neither they nor the methods' agreement should be read as a forecast of whether or where a film grows. Each surface is one small, ideal patch, which is taken to stay as it is. A rate is that of the most reactive site that was found, however scarce, so a face with few such sites can seem as reactive as one with many. Steps, grain boundaries, dirt, later reactions, the precursor's decomposition in the gas and the growth of nuclei are left out, so a ratio of first steps' rates isn't a film's selectivity. This method's transition states missed our check against measurements: r²SCAN+rVV10 put 18 of 19, mostly of small molecules on silicon and metals, lower against the gas than experiments do, and was off by 0.38 eV on average (76% of their mean size, or 3.7 decades in a rate at 250 °C), and rev-vdW-DF2 by 0.30 eV (59%). A second check judged r²SCAN+rVV10's mean errors by pass marks that we fixed beforehand. Its measurements are mostly of small molecules, and its desorptions mostly of weakly bound ones, near 200 K. The 55 free-energy barriers to desorption from metals were 22% off, mostly too high, which passes, but is no better than guessing one value for all (rev-vdW-DF2 was 30% off, mostly too low, and misses). Without Au and Ag r²SCAN+rVV10's error is 32%, which would miss. The 31 on bare oxides and graphite were 18% off, which passes (rev-vdW-DF2 was 29% off, and misses). The 20 prefactors of desorption were 1.5 decades off, mostly too high, which only just passes, but is no better than guessing one value for all. The 16 free-energy barriers to a first reaction on metals were 26% off, mostly too low, which misses (rev-vdW-DF2 was 26% off, mostly too low, and misses). The 14 free-energy barriers to a layer's decomposition on metals were 51% off, mostly too high, which misses, and is no better than guessing one value for all (rev-vdW-DF2 was 50% off, and misses). The worst was four times too high, in a perfect layer that left its fragments no free site, and 3 more layers gave no value. The 10 chances that a precursor reacts at a collision were 4.2 decades off, too high in 8, which misses, and is no better than guessing one value for all (rev-vdW-DF2 was 4.0 decades off, too high in 8, and misses). About half of those references are our estimates from the dose that saturates a face, whereas the calculation is for its best site. The 12 chances that H₂ or CH₄ reacts at a collision with a metal were 1.6 decades off, too high in 12, which passes (rev-vdW-DF2 was 1.0 decades off, too high in 10, and passes). The 43 full layers' densities were 27% off, which misses. On metals the outcome was right for 42 of 43 molecules that react on heating, and 18 of 27 that leave whole, which misses. Another 5 of its slowest cases hadn't ended. No rate was checked for a precursor of Mo, Ru or Hf, on a native oxide, or for any precursor on a layer. The SiO₂ slab isn't in its lowest form. The values here count from the slab as it was prepared, unless they say otherwise.", "definitions": "Energies are electronic ones, in eV, with no zero-point term. A binding energy, a top and a reaction energy count from the surface and the molecule apart, and are negative where they lie lower. A reaction's top is its highest saddle, or what stands in for one, and its products may lie higher still. Its barrier is that top above the whole molecule's bound state, as it's given. No barrier was searched between that state and the gas or a path's start, so the desorption barrier is taken as the binding's size. A reaction's values are those of the site where its path was followed, and its product may lie lower at another. A table of the fastest reaction's rates takes each method's own fastest at each temperature. But on a layer each reaction's way in from the gas was followed too, and gives the top where it's the harder step. A layer's loss counts from the intact layer, with any co-reactant apart. It's that of one of the better-held molecules, so a weaker one may go sooner, and the last ones later. A method that has no value for it is given r²SCAN+rVV10's in the fates. Those and the uptakes are a freshly dosed layer's, before any co-reactant. A star marks what is bound to the surface, and ·H a molecule or ligand that has taken up a hydrogen.", "rates": {"about": "Rates are by transition-state theory, from each named method's energies on r²SCAN+rVV10's structures, with a value for each temperature. The spread is the range of the methods' logarithms. rev-vdW-DF2 and optB88-vdW are close kin, so their agreement shows little. Gases are ideal, with their translation, rigid rotation, symmetry number and spin. Calculated vibrations are r²SCAN+rVV10's harmonic ones, of the whole molecule and of the surface's light atoms that it engages. A small imaginary one counts as real, and any under 50 cm⁻¹ is raised to that. Vibrations from the clean face are r²SCAN+rVV10's harmonic ones for the same sort of state without the inhibitor, so they leave out any entropy that crowding takes. Estimated vibrations come from a rule of ours, which turns a gas's rigid motions into soft vibrations and is fitted to calculated ones, so their prefactors are only typical ones. On 919 calculated states, most of them outside that fit, it misses the free energy's thermal part by 12% on average (about 13-fold in a rate at 280 °C), and by far more with bulky ligands, so it's shifted to match a like calculated state where there is one. Every site is taken to cover 0.2 nm², to match the calculated one, to ignore its neighbours and to trap each molecule that strikes it while it's empty. Desorption follows from that by detailed balance. “At once” marks a constant over kT/h, about 10¹³ s⁻¹, where this theory fails and no spread is given. A reaction's rate is how fast an unreacted site is converted for good, if that were its only reaction. A product can fall back until its by-product leaves, or until a further step uses it up, which is assumed to take a second. Only the time that a site spends unreacted is counted, so a rate can exceed that step's. A reaction with no barrier, whose product lies below the bound molecule, is taken straight from the gas, with no wait as that molecule, so its rate is an upper limit. A layer's group that leaves as a molecule counts as lost only once it's in the gas. An H atom that splits off an arriving molecule on a metal is assumed not to return. The rate includes the wait for a molecule, so it can't exceed the collisions, and methods that all reach that limit may still differ on the barrier. Tunnelling, other conformers and a weakly bound molecule's free gliding are left out, so the spread isn't the whole error. These are single steps on an ideal face, and not rates of growth.", "celsius": [250, 400, 550], "pressures_Pa": {"precursor": 10, "inhibitor": 100, "co-reactant": 100}}, "surfaces": {"Mo(110)": {"is": "bare Mo(110)", "work_function_eV": {"r²SCAN+rVV10": 4.74}}, "SiO₂": {"is": "amorphous SiO₂ with 4.1 OH per nm²", "note": "This is one patch of 1.5 nm² of one glass, whose sites differ from each other and from other patches'. It has strained small rings, and hollows about 5 Å deep.", "slab's_band_edges_from_the_vacuum_eV": {"r²SCAN+rVV10": {"highest_filled": -8.15, "lowest_empty": -1.93}, "HSE06-D3(BJ)": {"highest_filled": -9.09, "lowest_empty": -1.75}}}}, "precursor_on_the_clean_surfaces": {"Mo(110)": {"cell": "1.12 nm², 64 atoms before the gas, 3×3 k-points and 540 eV", "doubts": ["Some of these results are doubtful; see the notes after them."], "whole_molecule": "No adsorbed state in which it stays whole is given.", "fastest_reaction_by_r²SCAN+rVV10_at_400_C": {"equation": "MoOCl₄ → MoOCl₃* + Cl*", "doubts": ["Some of these results are doubtful; see the notes after them."], "sort": "scission of its Mo–Cl bond", "bader_charge_of_the_gas's_atoms_at_its_end_e": -2.13, "reaction_energy_eV": {"r²SCAN+rVV10": -7.1, "rev-vdW-DF2": -6.48, "optB88-vdW": -6.42, "spread": "0.68 eV (10%)"}, "vibrations": "calculated", "notes_on_the_results": {"doubts": ["No barrier was found on the path to its product, so its rate is an upper limit."]}}, "log10_rate_of_the_fastest_reaction_per_site_per_second": {"r²SCAN+rVV10": [4.2, 4.1, 4.1], "rev-vdW-DF2": [4.2, 4.1, 4.1], "optB88-vdW": [4.2, 4.1, 4.1], "spread": [0.0, 0.0, 0.0]}, "other_reactions": [{"equation": "MoOCl₄ → MoCl₄* + O*", "doubts": ["Some of these results are doubtful; see the notes after them."], "r²SCAN+rVV10": {"top_eV": -6.28, "reaction_energy_eV": -8.04}, "notes_on_the_results": {"doubts": ["Its saddle is DFT's version of a proposed path's top, and wasn't joined to the reactants and the product, so a higher one may lie on the way.", "Its reaction energy is that of a lower form of the product, to which no way was calculated."]}}], "notes_on_the_results": {"doubts": ["No bound state of the whole molecule was found.", "The search for poses also met a reacted state (MoOCl₄ → MoOCl* + Cl* + Cl* + Cl*) at about -8.4 eV in r²SCAN+rVV10, below the bound molecule and every product on the surface that is given. No path to it is given, so the molecule may be held more firmly than these values and rates suggest."]}}, "SiO₂": {"cell": "1.45 nm², 101 atoms before the gas, 1×1 k-points and 540 eV", "whole_molecule": {"held_by": "1 bond between its Mo and the face's O and 1 hydrogen bond between its Cl and the face's H", "shortest_distances_Å": {"its Mo to the face's O": 2.42, "its Cl to the face's H": 2.36}, "its_most_stretched_bond": "Mo–Cl, by 4%", "bader_charge_of_the_bound_molecule_e": -0.02, "binding_energy_eV": {"r²SCAN+rVV10": -0.96, "rev-vdW-DF2": -0.78, "optB88-vdW": -0.95, "HSE06-D3(BJ)": -0.97, "ωB97M-V": -0.99, "spread": "0.21 eV (22%)"}, "vibrations": "calculated", "desorption": {"log10_prefactor_per_second_at_400_C": 17.2, "log10_rate_constant_per_second": {"r²SCAN+rVV10": [9.2, 11.0, 12.1], "rev-vdW-DF2": [10.9, 12.3, 13.2], "optB88-vdW": [9.3, 11.0, 12.1], "HSE06-D3(BJ)": [9.0, 10.9, 12.0], "ωB97M-V": [8.9, 10.7, 11.9], "spread": [2.0, 1.6, 1.3]}}}, "fastest_reaction_by_r²SCAN+rVV10_at_400_C": {"equation": "O–H* + MoOCl₄ → O–MoOCl₃* + HCl", "doubts": ["Some of these results are doubtful; see the notes after them."], "sort": "exchange of its Cl with the face's O–H", "lengths_at_its_top_Å": {"O–Mo, forming": 3.18}, "barrier_eV": {"r²SCAN+rVV10": 0.66, "rev-vdW-DF2": 0.58, "optB88-vdW": 0.61, "HSE06-D3(BJ)": 0.63, "ωB97M-V": 0.68, "spread": "0.10 eV (15%)"}, "top_eV": {"r²SCAN+rVV10": -0.3, "rev-vdW-DF2": -0.2, "optB88-vdW": -0.33, "HSE06-D3(BJ)": -0.34, "ωB97M-V": -0.31, "spread": "0.14 eV (47%)"}, "reaction_energy_with_the_by_product_in_the_gas_eV": {"r²SCAN+rVV10": 0.03, "rev-vdW-DF2": 0.08, "optB88-vdW": -0.03, "HSE06-D3(BJ)": -0.04, "ωB97M-V": -0.06, "spread": "0.14 eV"}, "the_same_with_the_product_settled_to_a_lower_form_which_the_rates_do_not_use_eV": {"r²SCAN+rVV10": -0.5, "rev-vdW-DF2": -0.35, "optB88-vdW": -0.5, "HSE06-D3(BJ)": -0.54, "ωB97M-V": -0.63, "spread": "0.28 eV (56%)"}, "desorption_barrier_of_the_by_product_eV": {"r²SCAN+rVV10": 0.5, "rev-vdW-DF2": 0.4, "optB88-vdW": 0.44, "HSE06-D3(BJ)": 0.42, "ωB97M-V": 0.36, "spread": "0.14 eV (28%)"}, "vibrations": "calculated", "log10_prefactor_per_second_at_400_C": 13.0, "notes_on_the_results": {"doubts": ["Its top is that of an earlier step, on the one way that DFT traced back from its path's start, and another way might be lower."]}}, "log10_rate_of_the_fastest_reaction_per_site_per_second": {"r²SCAN+rVV10": [1.4, 1.0, 0.8], "rev-vdW-DF2": [0.5, 0.3, 0.2], "optB88-vdW": [1.8, 1.3, 1.0], "HSE06-D3(BJ)": [1.9, 1.4, 1.1], "ωB97M-V": [1.6, 1.1, 0.9], "spread": [1.4, 1.1, 0.9]}, "other_reactions": [{"equation": "O–H* + MoOCl₄ → O–MoCl₄(OH)*", "doubts": ["Some of these results are doubtful; see the notes after them."], "r²SCAN+rVV10": {"top_eV": -0.11, "reaction_energy_eV": -0.13}, "notes_on_the_results": {"doubts": ["At 400 °C its product mostly falls back.", "Its product is only a shoulder just past the saddle, and no settled form of it was found."]}}]}}, "inhibitor_on_the_clean_surfaces": {"Mo(110)": {"cell": "1.12 nm², 64 atoms before the gas, 3×3 k-points and 510 eV", "doubts": ["Some of these results are doubtful; see the notes after them."], "whole_molecule": {"held_by": "2 bonds between its N and the face's Mo, 2 bonds between its Si and the face's Mo and 2 bonds between its C and the face's Mo", "shortest_distances_Å": {"its N to the face's Mo": 2.25, "its Si to the face's Mo": 2.76, "its C to the face's Mo": 2.63}, "its_most_stretched_bond": "Si–N, by 16%", "bader_charge_of_the_bound_molecule_e": -0.75, "binding_energy_eV": {"r²SCAN+rVV10": -1.84, "rev-vdW-DF2": -1.55, "optB88-vdW": -1.46, "spread": "0.38 eV (21%)"}, "vibrations": "calculated", "desorption": {"log10_prefactor_per_second_at_400_C": 21.1, "log10_rate_constant_per_second": {"r²SCAN+rVV10": [3.5, 7.4, 9.9], "rev-vdW-DF2": [6.2, 9.6, 11.7], "optB88-vdW": [7.1, 10.3, 12.2], "spread": [3.6, 2.9, 2.3]}}}, "fastest_reaction_by_r²SCAN+rVV10_at_400_C": {"equation": "SiMe₂(NMe₂)₂ → C₆H₁₇N₂Si* + H*, by C–H scission", "doubts": ["Some of these results are doubtful; see the notes after them."], "sort": "scission of one of its C–H bonds", "lengths_at_its_top_Å": {"C–H, parting": 1.44}, "bader_charge_of_the_gas's_atoms_at_its_end_e": -1.15, "barrier_eV": {"r²SCAN+rVV10": 0.31, "rev-vdW-DF2": 0.27, "optB88-vdW": 0.23, "spread": "0.08 eV (26%)"}, "top_eV": {"r²SCAN+rVV10": -1.53, "rev-vdW-DF2": -1.28, "optB88-vdW": -1.23, "spread": "0.30 eV (20%)"}, "reaction_energy_eV": {"r²SCAN+rVV10": -2.79, "rev-vdW-DF2": -2.43, "optB88-vdW": -2.37, "spread": "0.42 eV (15%)"}, "vibrations": "calculated and estimated", "log10_prefactor_per_second_at_400_C": 13.3, "notes_on_the_results": {"doubts": ["Its reaction energy is that of a lower form of the product, to which no way was calculated."]}}, "log10_rate_of_the_fastest_reaction_per_site_per_second": {"r²SCAN+rVV10": [5.3, 5.2, 5.2], "rev-vdW-DF2": [5.3, 5.2, 5.0], "optB88-vdW": [5.3, 5.2, 4.8], "spread": [0.0, 0.0, 0.4]}, "other_reactions": [{"equation": "SiMe₂(NMe₂)₂ → SiMe₂(NMe₂)* + NMe₂*", "doubts": ["Some of these results are doubtful; see the notes after them."], "r²SCAN+rVV10": {"top_eV": -1.74, "reaction_energy_eV": -2.49}, "notes_on_the_results": {"doubts": ["At 400 °C its product mostly falls back.", "On its path the molecule comes near its periodic image, so the values include that contact."]}}], "notes_on_the_results": {"doubts": ["The bound molecule comes within 3.0 Å of its periodic image, so its energy includes that contact."]}}, "SiO₂": {"cell": "1.45 nm², 101 atoms before the gas, 1×1 k-points and 540 eV", "whole_molecule": {"held_by": "2 hydrogen bonds between its N and the face's H", "shortest_distances_Å": {"its N to the face's H": 1.6}, "bader_charge_of_the_bound_molecule_e": 0.17, "binding_energy_eV": {"r²SCAN+rVV10": -1.3, "rev-vdW-DF2": -1.23, "optB88-vdW": -1.45, "HSE06-D3(BJ)": -1.28, "ωB97M-V": -1.21, "spread": "0.24 eV (18%)"}, "vibrations": "calculated", "desorption": {"log10_prefactor_per_second_at_400_C": 20.0, "log10_rate_constant_per_second": {"r²SCAN+rVV10": [8.5, 11.1, 12.7], "rev-vdW-DF2": [9.1, 11.5, 13.1], "optB88-vdW": [7.0, 9.9, 11.8], "HSE06-D3(BJ)": [8.6, 11.2, 12.8], "ωB97M-V": [9.3, 11.7, 13.2], "spread": [2.3, 1.8, 1.4]}}}, "fastest_reaction_by_r²SCAN+rVV10_at_400_C": {"equation": "O–H* + SiMe₂(NMe₂)₂ → O–SiMe₂(NMe₂)* + HNMe₂", "sort": "exchange of its NMe₂ with the face's O–H", "lengths_at_its_top_Å": {"O–H, parting": 1.95, "H–N, forming": 1.02, "Si–O, forming": 2.2}, "barrier_eV": {"r²SCAN+rVV10": 0.5, "rev-vdW-DF2": 0.55, "optB88-vdW": 0.45, "HSE06-D3(BJ)": 0.6, "ωB97M-V": 0.35, "spread": "0.25 eV (50%)"}, "top_eV": {"r²SCAN+rVV10": -0.8, "rev-vdW-DF2": -0.68, "optB88-vdW": -0.99, "HSE06-D3(BJ)": -0.69, "ωB97M-V": -0.86, "spread": "0.31 eV (39%)"}, "desorption_barrier_of_the_by_product_eV": {"r²SCAN+rVV10": 0.41, "rev-vdW-DF2": 0.37, "optB88-vdW": 0.54, "HSE06-D3(BJ)": 0.41, "ωB97M-V": 0.45, "spread": "0.17 eV (41%)"}, "vibrations": "calculated", "log10_prefactor_per_second_at_400_C": 11.3}, "log10_rate_of_the_fastest_reaction_per_site_per_second": {"r²SCAN+rVV10": [2.3, 1.0, 0.1], "rev-vdW-DF2": [1.2, 0.1, -0.6], "optB88-vdW": [4.1, 2.4, 1.3], "HSE06-D3(BJ)": [1.2, 0.1, -0.6], "ωB97M-V": [2.9, 1.4, 0.5], "spread": [2.9, 2.3, 1.9]}}}, "inhibitor_layers": {"Mo(110)": {"form": "a layer of SiC₆H₁₇N₂ from SiMe₂(NMe₂)₂, held by C–Mo and N–Mo bonds (SiMe₂(NMe₂)₂ → SiC₆H₁₇N₂* + ½ H₂)", "doubts": ["Some of these results are doubtful; see the notes after them."], "molecules_in_the_cell": 3, "molecules_per_nm2": 2.0, "height_Å": 5.6, "bonds_to_the_face": {"C–Mo": {"for_each_molecule": 2.3, "mean_Å": 2.39}, "N–Mo": {"for_each_molecule": 1.7, "mean_Å": 2.5}}, "share_of_the_face_hidden_from_above": 0.94, "widest_opening_from_above_Å": 1.3, "widest_opening_with_one_missing_Å": 5.2, "energy_of_adding_the_first_eV": {"r²SCAN+rVV10": -2.08, "rev-vdW-DF2": -1.85, "optB88-vdW": -1.8, "spread": "0.28 eV (13%)"}, "loss_by_heat": {"equation": "C₆H₁₇N₂Si* → CH₂* + C₅H₁₅N₂Si*", "doubts": ["Only the scission of one of each molecule's Si–C bonds was searched. Its other bonds may part far sooner.", "Some of these results are doubtful; see the notes after them."], "top_eV": {"r²SCAN+rVV10": 0.24, "rev-vdW-DF2": 0.2, "optB88-vdW": 0.29, "spread": "0.09 eV (37%)"}, "reaction_energy_eV": {"r²SCAN+rVV10": -0.36, "rev-vdW-DF2": -0.3, "optB88-vdW": -0.18, "spread": "0.18 eV (50%)"}, "vibrations": "calculated and estimated", "log10_rate_of_crossing_its_top_per_molecule_per_second": {"r²SCAN+rVV10": [10.7, 11.2, 11.5], "rev-vdW-DF2": [11.1, 11.5, 11.7], "optB88-vdW": [10.3, 10.9, 11.2], "spread": [0.8, 0.6, 0.5]}, "notes_on_the_results": {"doubts": ["By r²SCAN+rVV10 at 400 °C its product mostly falls back, so its rate of crossing is an upper limit on its decomposing by this path.", "In C₆H₁₇N₂Si* → CH₂* + C₅H₁₅N₂Si* nothing was followed to the gas. Its products lie where the path ended, which may be far above their lowest places. So the molecule may decompose nearly as fast as it crosses that top."]}}, "notes_on_the_results": {"doubts": ["The program warned of the cell with 4 molecules (density in vacuum)."]}}, "SiO₂": {"form": "a layer of SiC₄H₁₂N from SiMe₂(NMe₂)₂, held by Si–O bonds, in place of some of the face's H (SiMe₂(NMe₂)₂ + H* → SiC₄H₁₂N* + C₂H₇N)", "molecules_in_the_cell": 3, "molecules_per_nm2": 2.1, "height_Å": 3.8, "bonds_to_the_face": {"Si–O": {"for_each_molecule": 1.0, "mean_Å": 1.68}}, "share_of_the_face_hidden_from_above": 0.74, "widest_opening_from_above_Å": 4.0, "widest_opening_with_one_missing_Å": 6.1, "face's_protons_left_in_the_cell": {"O–H": 3}, "energy_of_adding_the_first_eV": {"r²SCAN+rVV10": -1.47, "rev-vdW-DF2": -1.4, "optB88-vdW": -1.56, "HSE06-D3(BJ)": -1.49, "ωB97M-V": -1.41, "spread": "0.16 eV (11%)"}, "loss_by_heat": {"equation": "C₄H₁₂NOSi* + H* → C₄H₁₃NOSi", "doubts": ["Some of these results are doubtful; see the notes after them."], "top_eV": {"r²SCAN+rVV10": 2.06, "rev-vdW-DF2": 1.89, "optB88-vdW": 1.96, "HSE06-D3(BJ)": 2.03, "ωB97M-V": 2.03, "spread": "0.17 eV (8%)"}, "reaction_energy_with_the_by_product_in_the_gas_eV": {"r²SCAN+rVV10": 2.52, "rev-vdW-DF2": 2.26, "optB88-vdW": 2.59, "HSE06-D3(BJ)": 2.54, "ωB97M-V": 2.56, "spread": "0.33 eV (13%)"}, "vibrations": "calculated", "log10_rate_per_molecule_per_second": {"r²SCAN+rVV10": [-6.6, -2.2, 0.6], "rev-vdW-DF2": [-4.9, -0.9, 1.7], "optB88-vdW": [-5.7, -1.5, 1.2], "HSE06-D3(BJ)": [-6.3, -2.0, 0.8], "ωB97M-V": [-6.3, -1.9, 0.8], "spread": [1.7, 1.3, 1.1]}, "notes_on_the_results": {"doubts": ["Another proposed path, which might be lower, came to nothing in DFT.", "A path with a saddle 0.22 eV lower was passed over, for its poorer product or its other stages.", "The layer is crowded, in that its weakest molecule gains 0.5 eV less than a lone one in r²SCAN+rVV10. Any one molecule's loss can relieve that, so a fast loss may only thin the layer."]}}, "loss_by_H₂": {"equation": "C₄H₁₂NSi* + H₂ → C₄H₁₃NSi + H*", "doubts": ["Some of these results are doubtful; see the notes after them."], "top_eV": {"r²SCAN+rVV10": 2.58, "rev-vdW-DF2": 2.46, "optB88-vdW": 2.59, "HSE06-D3(BJ)": 2.54, "ωB97M-V": 2.76, "spread": "0.30 eV (12%)"}, "reaction_energy_with_the_by_product_in_the_gas_eV": {"r²SCAN+rVV10": 1.38, "rev-vdW-DF2": 1.21, "optB88-vdW": 1.52, "HSE06-D3(BJ)": 1.34, "ωB97M-V": 1.49, "spread": "0.31 eV (22%)"}, "vibrations": "calculated", "log10_rate_per_molecule_per_second": {"r²SCAN+rVV10": [-21.8, -16.1, -12.6], "rev-vdW-DF2": [-20.7, -15.3, -11.9], "optB88-vdW": [-21.9, -16.3, -12.7], "HSE06-D3(BJ)": [-21.4, -15.9, -12.3], "ωB97M-V": [-23.6, -17.5, -13.7], "spread": [2.9, 2.2, 1.8]}, "notes_on_the_results": {"doubts": ["The layer is crowded, in that its weakest molecule gains 0.5 eV less than a lone one in r²SCAN+rVV10. Any one molecule's loss can relieve that, so a fast loss may only thin the layer."]}}}}, "precursor_on_a_full_layer": {"Mo(110)": {"note": "These take the layer as given, though r²SCAN+rVV10 doesn't show it to stay at 250 or 400 or 550 °C.", "cell": "1.54 nm², with 166 atoms in the slab and its layer, 2×2 k-points and a cutoff of 540 eV", "doubts": ["Some of these results are doubtful; see the notes after them."], "not_searched": ["No further reaction was searched, since in the learned potential the precursor reacts freely with the face itself."], "whole_molecule": {"held_by": "the charge that it has traded with the surface, with no bond or hydrogen bond, going by distances", "shortest_distances_Å": {"its Cl to an inhibitor's H": 2.64}, "height_of_its_Mo_above_the_undisturbed_layer's_highest_heavy_atom_Å": 0.9, "bader_charge_of_the_bound_molecule_e": -0.92, "binding_energy_eV": {"r²SCAN+rVV10": -3.01, "rev-vdW-DF2": -2.53, "optB88-vdW": -2.8, "spread": "0.48 eV (16%)"}, "vibrations": "estimated", "desorption": {"log10_prefactor_per_second_at_400_C": 16.6, "log10_rate_constant_per_second": {"r²SCAN+rVV10": [-11.0, -4.9, -1.0], "rev-vdW-DF2": [-6.5, -1.3, 1.9], "optB88-vdW": [-9.0, -3.3, 0.3], "spread": [4.5, 3.6, 2.9]}}}, "fastest_reaction_by_r²SCAN+rVV10_at_400_C": {"equation": "MoOCl₄ → MoOCl₃* + Cl*", "doubts": ["Some of these results are doubtful; see the notes after them."], "sort": "scission of its Mo–Cl bond", "reaction_energy_eV": {"r²SCAN+rVV10": -3.39, "rev-vdW-DF2": -2.84, "optB88-vdW": -3.11, "spread": "0.55 eV (16%)"}, "vibrations": "from the clean face and estimated", "notes_on_the_results": {"doubts": ["No barrier was found on the path to its product, so its rate is an upper limit.", "That nothing hinders its way from the gas is the learned potential's finding alone.", "Its product has a MoOCl₃ with no bond to the face or the layer. Whether that would stay wasn't calculated.", "The search moved inhibitors by up to 2.0 Å across the face, and the energies include that. No barrier to those moves was calculated, so the layer may block more than this shows."]}}, "log10_rate_of_the_fastest_reaction_per_site_per_second": {"r²SCAN+rVV10": [4.2, 4.1, 4.1], "rev-vdW-DF2": [4.2, 4.1, 3.0], "optB88-vdW": [4.2, 4.1, 4.0], "spread": [0.0, 0.0, 1.1]}, "notes_on_the_results": {"doubts": ["The bound precursor is partly or wholly an ion, with no bond to the face or the layer. Such ions repel, so this binding holds only for about one to a cell, and doesn't show that they would fill the sites. No hybrid checked that transfer of charge, which semilocal functionals tend to overstate."]}}, "SiO₂": {"note": "These take the layer as given, though r²SCAN+rVV10 doesn't show it to stay at 550 °C.", "cell": "1.45 nm², with 152 atoms in the slab and its layer, 1×1 k-points and a cutoff of 540 eV", "doubts": ["Some of these results are doubtful; see the notes after them."], "not_searched": ["The clean face's reaction O–H* + MoOCl₄ → O–MoCl₄(OH)* wasn't searched here."], "whole_molecule": {"held_by": "the charge that it has traded with the surface, with no bond or hydrogen bond, going by distances", "shortest_distances_Å": {"its O to the face's Si": 3.15}, "height_of_its_Mo_above_the_undisturbed_layer's_highest_heavy_atom_Å": 0.5, "bader_charge_of_the_bound_molecule_e": -0.51, "binding_energy_eV": {"r²SCAN+rVV10": -0.87, "rev-vdW-DF2": -0.81, "optB88-vdW": -1.06, "HSE06-D3(BJ)": -0.91, "spread": "0.25 eV (29%)"}, "vibrations": "estimated", "desorption": {"log10_prefactor_per_second_at_400_C": 16.6, "log10_rate_constant_per_second": {"r²SCAN+rVV10": [9.6, 11.2, 12.1], "rev-vdW-DF2": [10.1, 11.6, 12.5], "optB88-vdW": [7.7, 9.7, 11.0], "HSE06-D3(BJ)": [9.1, 10.8, 11.9], "spread": [2.4, 1.9, 1.5]}}}, "fastest_reaction_by_r²SCAN+rVV10_at_400_C": {"equation": "O–H* + MoOCl₄ → O–MoOCl₃* + HCl", "sort": "exchange of its Cl with the face's O–H", "lengths_at_its_top_Å": {"O–H, parting": 1.19, "H–Cl, forming": 1.59, "Mo–O, forming": 2.07}, "barrier_eV": {"r²SCAN+rVV10": 1.15, "rev-vdW-DF2": 1.37, "optB88-vdW": 1.38, "HSE06-D3(BJ)": 1.48, "spread": "0.33 eV (29%)"}, "top_eV": {"r²SCAN+rVV10": 0.28, "rev-vdW-DF2": 0.56, "optB88-vdW": 0.32, "HSE06-D3(BJ)": 0.57, "spread": "0.29 eV (104%)"}, "reaction_energy_with_the_by_product_in_the_gas_eV": {"r²SCAN+rVV10": 0.07, "rev-vdW-DF2": 0.21, "optB88-vdW": -0.01, "HSE06-D3(BJ)": 0.23, "spread": "0.24 eV"}, "desorption_barrier_of_the_by_product_eV": "The products lie under 0.1 eV higher apart than where the path ended, which may be a strained state.", "vibrations": "calculated and from the clean face and estimated", "log10_prefactor_per_second_at_400_C": 11.8}, "log10_rate_of_the_fastest_reaction_per_site_per_second": {"r²SCAN+rVV10": [-3.4, -2.9, -2.5], "rev-vdW-DF2": [-6.0, -4.9, -4.2], "optB88-vdW": [-3.8, -3.2, -2.7], "HSE06-D3(BJ)": [-6.2, -5.0, -4.2], "spread": [2.8, 2.1, 1.7]}, "other_reactions": [{"equation": "O–[C₄H₁₂NSi]* + MoOCl₄ → O–MoCl₄(O[C₄H₁₂NSi])*, where the inhibitor's group is in square brackets", "r²SCAN+rVV10": {"top_eV": 1.2, "reaction_energy_eV": -0.03}, "notes_on_the_results": {"doubts": ["At 400 °C its product mostly falls back."]}}], "notes_on_the_results": {"doubts": ["The bound precursor is partly or wholly an ion, with no bond to the face or the layer. Such ions repel, so this binding holds only for about one to a cell, and doesn't show that they would fill the sites."]}}}, "precursor_on_a_layer_with_one_molecule_missing": {"Mo(110)": {"note": "These take the layer as given, though r²SCAN+rVV10 doesn't show it to stay at 250 or 400 or 550 °C.", "cell": "1.54 nm², with 140 atoms in the slab and its layer, 2×2 k-points and a cutoff of 540 eV", "not_searched": ["No further reaction was searched, since in the learned potential the precursor reacts freely with the face itself."], "whole_molecule": {"held_by": "bonding of its Mo to the face's Mo, bonding of its O to the face's Mo and bonding of its Cl to the face's Mo", "shortest_distances_Å": {"its Mo to the face's Mo": 2.56}, "height_of_its_Mo_above_the_undisturbed_layer's_highest_heavy_atom_Å": -2.7, "bader_charge_of_the_bound_molecule_e": -2.57, "binding_energy_eV": {"r²SCAN+rVV10": -6.62, "rev-vdW-DF2": -5.99, "optB88-vdW": -6.03, "spread": "0.63 eV (10%)"}, "vibrations": "estimated", "desorption": {"log10_prefactor_per_second_at_400_C": 17.6, "log10_rate_constant_per_second": {"r²SCAN+rVV10": [-45.0, -31.0, -22.2], "rev-vdW-DF2": [-38.9, -26.3, -18.3], "optB88-vdW": [-39.3, -26.6, -18.6], "spread": [6.1, 4.7, 3.9]}}}, "fastest_reaction_by_r²SCAN+rVV10_at_400_C": {"equation": "MoOCl₄ → its products* (Mo–Cl parted)", "doubts": ["Some of these results are doubtful; see the notes after them."], "sort": "the reaction of a pose as DFT relaxed it", "reaction_energy_eV": {"r²SCAN+rVV10": -7.98, "rev-vdW-DF2": -7.26, "optB88-vdW": -7.3, "spread": "0.72 eV (9%)"}, "vibrations": "estimated", "notes_on_the_results": {"doubts": ["No barrier was found on the path to its product, so its rate is an upper limit.", "That nothing hinders its way from the gas is the learned potential's finding alone."]}}, "log10_rate_of_the_fastest_reaction_per_site_per_second": {"r²SCAN+rVV10": [4.2, 4.1, 4.1], "rev-vdW-DF2": [4.2, 4.1, 4.1], "optB88-vdW": [4.2, 4.1, 4.1], "spread": [0.0, 0.0, 0.0]}, "other_reactions": [{"equation": "MoOCl₄ → MoOCl₃* + Cl*", "doubts": ["Some of these results are doubtful; see the notes after them."], "r²SCAN+rVV10": {"top_eV": -6.58, "reaction_energy_eV": -7.58}, "notes_on_the_results": {"doubts": ["Other bonds changed too, or an inhibitor was pushed up, and the energies include that."]}}]}, "SiO₂": {"note": "These take the layer as given, though r²SCAN+rVV10 doesn't show it to stay at 550 °C.", "cell": "1.45 nm², with 135 atoms in the slab and its layer, 1×1 k-points and a cutoff of 540 eV", "doubts": ["Some of these results are doubtful; see the notes after them."], "not_searched": ["The clean face's reaction O–H* + MoOCl₄ → O–MoCl₄(OH)* wasn't searched here."], "whole_molecule": {"held_by": "the charge that it has traded with the surface, with hydrogen bonding of its Cl to the face's H", "shortest_distances_Å": {"its Cl to the face's H": 2.18}, "height_of_its_Mo_above_the_undisturbed_layer's_highest_heavy_atom_Å": -1.0, "bader_charge_of_the_bound_molecule_e": -0.5, "binding_energy_eV": {"r²SCAN+rVV10": -0.78, "rev-vdW-DF2": -0.64, "optB88-vdW": -0.98, "HSE06-D3(BJ)": -0.85, "spread": "0.34 eV (44%)"}, "vibrations": "estimated", "desorption": {"log10_prefactor_per_second_at_400_C": 16.6, "log10_rate_constant_per_second": {"r²SCAN+rVV10": [10.5, 11.8, 12.7], "rev-vdW-DF2": [11.8, 12.9, "at once"], "optB88-vdW": [8.5, 10.3, 11.4], "HSE06-D3(BJ)": [9.8, 11.3, 12.3], "spread": [3.3, 2.6, null]}}}, "fastest_reaction_by_r²SCAN+rVV10_at_400_C": {"equation": "O–H* + MoOCl₄ → O–MoOCl₃* + HCl", "sort": "exchange of its Cl with the face's O–H", "lengths_at_its_top_Å": {"O–H, parting": 1.33, "H–Cl, forming": 1.47, "Mo–O, forming": 2.1}, "barrier_eV": {"r²SCAN+rVV10": 0.91, "rev-vdW-DF2": 0.99, "optB88-vdW": 1.07, "HSE06-D3(BJ)": 1.07, "spread": "0.16 eV (18%)"}, "top_eV": {"r²SCAN+rVV10": 0.14, "rev-vdW-DF2": 0.35, "optB88-vdW": 0.09, "HSE06-D3(BJ)": 0.22, "spread": "0.26 eV (186%)"}, "reaction_energy_with_the_by_product_in_the_gas_eV": {"r²SCAN+rVV10": 0.02, "rev-vdW-DF2": 0.1, "optB88-vdW": -0.12, "HSE06-D3(BJ)": -0.02, "spread": "0.22 eV"}, "desorption_barrier_of_the_by_product_eV": {"r²SCAN+rVV10": 0.41, "rev-vdW-DF2": 0.35, "optB88-vdW": 0.41, "HSE06-D3(BJ)": 0.38, "spread": "0.06 eV (15%)"}, "vibrations": "calculated and from the clean face and estimated", "log10_prefactor_per_second_at_400_C": 12.9, "notes_on_the_results": {"doubts": ["The search met a form of the layer that lies 0.30 eV below the one that it was given, and its energies count from that."]}}, "log10_rate_of_the_fastest_reaction_per_site_per_second": {"r²SCAN+rVV10": [-1.1, -0.8, -0.6], "rev-vdW-DF2": [-3.1, -2.4, -1.9], "optB88-vdW": [-0.6, -0.5, -0.3], "HSE06-D3(BJ)": [-1.9, -1.5, -1.1], "spread": [2.5, 1.9, 1.6]}, "other_reactions": [{"equation": "O–[C₄H₁₂NSi]* + MoOCl₄ → O–MoCl₄(O[C₄H₁₂NSi])*, where the inhibitor's group is in square brackets", "r²SCAN+rVV10": {"top_eV": 1.52, "reaction_energy_eV": 0.12}, "notes_on_the_results": {"doubts": ["At 400 °C its product mostly falls back.", "The search met a form of the layer that lies 0.30 eV below the one that it was given, and its energies count from that."]}}], "notes_on_the_results": {"doubts": ["The bound precursor is partly or wholly an ion, with no bond to the face or the layer. Such ions repel, so this binding holds only for about one to a cell, and doesn't show that they would fill the sites.", "The search met a form of the layer that lies 0.30 eV below the one that it was given, and its energies count from that."]}}}, "comparison": {"about": "These are calculated steps on ideal slabs, and no forecast of whether or where a film grows, even where the methods agree. A rule that we built on such steps called 22 of 50 published cases of selective deposition rightly (44%), where always saying “no selectivity” gets 25. What follows comes from the same states as the rates above. The precursor's uptake is how often an empty site gains it for at least a second. Where the bound molecule stays that long, every collision is assumed to count, less any that a calculated saddle before that state turns back. Otherwise it's the collisions times the chance of its likeliest reaction that leaves its central atom there. It has a range where a product can fall back or carry that atom off, or where the whole molecule, if it ignored its neighbours, would fill most sites but leaves within a second, as the further step that uses that state up takes a second or no time. Where r²SCAN+rVV10 has a by-product leave within that second, its calculated exit is the further step, and gives no range. By our own criterion the inhibitor stays where a lone molecule takes the layer's form within 100 s at 100 Pa, and then can't return to the gas within a second. A form that loses an H to a metal, or an acidic one to a bare metallic nitride's N or a metal's adsorbed O (whose hop to the metal is assumed), stays instead unless it's over 0.2 eV uphill in free energy, with that H adsorbed or gone as H₂ at 0.1 Pa, and always where we lack the H's energy. The layer is then taken to be complete, unless heat removes one of its molecules, or takes one over the top of a scission on a metal (other than a β hydrogen's), within a second, which may only thin it, and the precursor then has no rate. Nor has it where a form that wouldn't last crosses such a top, or loses one of two fragments other than H, sooner than it returns to the gas. Otherwise, where no form stays the surface is taken to be clean, though a few molecules may still break there, and where only another form does, whose layer wasn't calculated, the precursor has no rate. A layer is full by our own cut-off on what a further molecule gains, and a missing molecule's site is as it was before the inhibitor came. Further bonds, cross-links and reactions of a molecule's leftover ligands are left out, and only a few sorts of loss were searched. A form that has given off a by-product is assumed not to return, though on a hydroxylated oxide it might, by taking a neighbouring OH's proton.", "the_inhibitor's_fate": {"Mo(110)": {"note": "These leave out a possible way of decomposing, which wasn't searched.", "r²SCAN+rVV10": ["thins or decomposes", "thins or decomposes", "thins or decomposes"], "rev-vdW-DF2": ["thins or decomposes", "thins or decomposes", "thins or decomposes"], "optB88-vdW": ["thins or decomposes", "thins or decomposes", "thins or decomposes"]}, "SiO₂": {"r²SCAN+rVV10": ["stays", "stays", "thins or decomposes"], "rev-vdW-DF2": ["stays", "stays", "thins or decomposes"], "optB88-vdW": ["stays", "stays", "thins or decomposes"], "HSE06-D3(BJ)": ["stays", "stays", "thins or decomposes"], "ωB97M-V": ["stays", "stays", "thins or decomposes"]}}, "log10_of_the_precursor's_uptake_on_Mo(110)_over_that_on_SiO₂": {"without the inhibitor": {"r²SCAN+rVV10": [2.7, 3.1, 3.3], "rev-vdW-DF2": [3.6, 3.8, 3.8], "optB88-vdW": [2.4, 2.8, 3.0], "spread": [1.2, 1.0, 0.8]}}, "at_400_C": {"the inhibitor": "By r²SCAN+rVV10, on Mo(110) the inhibitor thins or decomposes, and on SiO₂ it stays. On Mo(110) heat breaks up a better-held molecule of the layer in very roughly 10^-11 s (C₆H₁₇N₂Si* → CH₂* + C₅H₁₅N₂Si*, -0.4 eV), though its fragments may rejoin. What that leaves can differ from the calculated gap. On SiO₂ heat removes a better-held molecule of the layer in very roughly 10^2 s (C₄H₁₂NOSi* + H* → C₄H₁₃NOSi, +2.5 eV), which may only thin it, as it's crowded. What that leaves can differ from the calculated gap. On SiO₂ one more molecule would still lower the free energy, by up to 0.5 eV, so a real layer may be denser, and may block better. On SiO₂ each of its molecules keeps a reactive group on its Si, whose further reactions are left out.", "without the inhibitor": "By r²SCAN+rVV10, on Mo(110) the precursor is taken up by reacting (MoOCl₄ → MoOCl₃* + Cl*), at about 10^4 s⁻¹. On Mo(110) DFT didn't search for a barrier on the way to that path's start, so the rate may be too high. On SiO₂ the precursor is taken up by reacting (O–H* + MoOCl₄ → O–MoOCl₃* + HCl), at about 10^1 s⁻¹. On SiO₂ that reaction may have an easier way than the one that is given, so the rate may be too low. Its calculated uptake is at least tenfold faster on Mo(110) by all 3 methods. It's over 1 s⁻¹ on both by all 3 methods."}}, "run_times": {"about": "Measured hours of all the calculations that this pair draws on, most of which other records share. A card is a GPU.", "programs": ["dft", "dft", "PET-MAD-S 1.6.0", "simple-dftd3 1.7"], "r²SCAN+rVV10": {"core_hours": 1377.92, "card_hours": 1.35}, "rev-vdW-DF2": {"core_hours": 102.32}, "optB88-vdW": {"core_hours": 110.89}, "HSE06-D3(BJ)": {"core_hours": 10.94, "card_hours": 0.17}, "ωB97M-V": {"core_hours": 29.79, "card_hours": 0.19}, "searches, and other runs": {"core_hours": 505.86, "card_hours": 0.2}}}